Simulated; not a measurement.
{"formula": "C5H8O5", "space_group": "C2", "property": "orbital make-up of the electronic states", "method": {"name": "r²SCAN+rVV10, with Löwdin's projections of the states", "program": "our DFT code", "known_error": "In our tests on 61 crystals, our DFT code and VASP agreed within 0.05 eV on a centre and 1 point on a share nine times in ten, but another choice of orbitals often changes a share by 10 to 60% of itself, and typically moves a centre by 0.1 eV, or by 0.3 for an early metal's d and 0.7 for a metal's p."}, "notes": ["Our DFT code projects the states on free atoms' orbitals, made orthogonal by Löwdin's method, and our own script averages over energy, so counts and shares are approximate.", "A shell's centre is the mean energy of the middle 80% of its filled states, over all its element's atoms, and its marks are the means around their 10% and 90% points. Its count includes its share of the bonds, so a formally empty shell has one too.", "What a shell has below the lowest energy that is counted, as in the 2s bands of N, O and F, is left out, so its count can be short.", "Energies are from the valence-band top, and states are counted down to −12 eV. A shell may have gaps between its marks, so its centre is a mean and needn't be a level. Weight in a distant band can pull a mark far out, and the centre too.", "The shares of the highest filled and the lowest empty state are means over any states that are degenerate with them. Those within 0.3 eV can differ, since a flatter band nearby can outweigh that state.", "The rest of the states lies in shells that aren't named, such as most elements' outer s, or in no orbital, as between the atoms.", "The remaining notes are on the crystal's structure and ground state.", "In a crystal of molecules, the gap in r²SCAN+rVV10 was typically 35 to 45% narrower than by G₀W₀ in our tests."], "structure": {"cell": {"a": 22.401, "b": 4.074, "c": 6.942, "beta": 100.18}, "sites": [["C", "4c", 0.0749, 0, 0.3446], ["C", "4c", 0.0868, 0.7012, 0.0627], ["C", "4c", 0.1045, 0.115, 0.5481], ["C", "4c", 0.1693, 0.2272, 0.5527], ["C", "4c", 0.202, 0.2994, 0.7556], ["H", "4c", 0.0339, 0.2858, 0.643], ["H", "4c", 0.0495, 0.5355, 0.0746], ["H", "4c", 0.0705, 0.9026, 0.9647], ["H", "4c", 0.1045, 0.899, 0.6427], ["H", "4c", 0.1237, 0.5714, 0.0138], ["H", "4c", 0.1707, 0.4417, 0.4596], ["H", "4c", 0.1953, 0.0348, 0.4953], ["H", "4c", 0.2336, 0.0722, 0.1047], ["O", "4c", 0.0224, 0.0552, 0.2719], ["O", "4c", 0.0715, 0.3753, 0.6106], ["O", "4c", 0.1122, 0.8287, 0.2549], ["O", "4c", 0.1914, 0.1553, 0.9012], ["O", "4c", 0.2442, 0.5243, 0.759]], "relaxed_in": "r²SCAN+rVV10", "starting_structure": "a measured one from the Crystallography Open Database"}, "values": {"filled_shells": {"C 2p": {"electrons_per_atom": 2.4, "centre_eV": -5.09, "lower_mark_eV": -8.4, "upper_mark_eV": -2.1}, "H 1s": {"electrons_per_atom": 0.6, "centre_eV": -5.23, "lower_mark_eV": -9.8, "upper_mark_eV": -1.9}, "O 2p": {"electrons_per_atom": 4.6, "centre_eV": -3.6, "lower_mark_eV": -7.9, "upper_mark_eV": -0.7}}, "shares_within_0.3_eV_of_the_valence_band_top_percent": {"O 2p": 77, "C 2p": 14, "H 1s": 5, "the rest": 5}, "shares_within_0.3_eV_of_the_conduction_band_bottom_percent": {"C 2p": 53, "O 2p": 33, "H 1s": 8, "the rest": 6}, "shares_of_the_highest_filled_state_percent": {"O 2p": 77, "C 2p": 15, "H 1s": 4, "the rest": 4}, "shares_of_the_lowest_empty_state_percent": {"C 2p": 53, "O 2p": 33, "H 1s": 8, "the rest": 6}}, "ground_state": {"method": "r²SCAN+rVV10", "program": "our DFT code", "energy_above_hull_meV_per_atom": 172, "magnetic_order": "none"}, "run_times": {"this_property": ["Our DFT code, r²SCAN+rVV10 single point with density of states (36 atoms, 144 k-points, 1,568-point k-mesh for the density of states): 2.8 min on 16 vCPUs (AMD EPYC)."]}}